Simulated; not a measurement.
{"material": "amorphous SiO₂/largely crystalline HfO₂ with an oxide layer of 75% Be and 25% In", "family": "dipole layers between amorphous silica and largely crystalline hafnia", "design": {"dopant": "In", "codopant": "Be", "share": 75}, "added_cations_1e14_per_cm2": {"Be": 5.44, "In": 1.81}, "method": "Learned potentials made this structure. NEP89 quenched the two films, and PET-MAD relaxed them, and then, with every mass set to 25 u, melted the middle of the stack at 5000 K, held it at 3200 K for 4.5 ps, cooled it to 1400 K in 9 ps and then to 100 K, and relaxed it. r²SCAN at 500 eV (PAW, Γ point, dipole correction) then relaxed it for up to 12 steps, towards 0.12 eV/Å. Atoms tagged 0 stayed where the potentials put them, and those tagged 2 moved as one body. The undoped stacks' and crystalline oxides' values were calculated beforehand in the DFT code, with the same PAW files. A threshold shift is the vacuum step of a blank, which is the same stack with a layer of HfO₂, less this stack's.", "check_against_measurements": "This method missed its check: for six elements, differences between mean shifts were 0.32 V off, where 0.25 was allowed and predicting no change gives 0.44. That supports a large change's direction, and not its size. The other quantities are unchecked. No measured shift was compared for Be. No measured shift was compared for In.", "limits": "There is no silicon channel, gate metal or fixed charge, and the layer was put at the interface by hand. The potentials have no explicit long-range electrostatics. PET-MAD's energies favour large dipoles more than r²SCAN's do, so it probably exaggerates differences between layers. The slab's free faces can set its gap. The melt's height is fixed by an assumed volume for each oxide, which the added thickness mostly repeats.", "note": "This is one small glass. Its step scatters from glass to glass by 0.6 to 1.2 V, depending on the layer, so only the mean of many is a prediction. A state's shares are as the DFT code divides it among the atoms, and another division would give other shares.", "zero_of_the_shifts": "The blank only adds HfO₂ to HfO₂, which should shift nothing, yet its vacuum step lies 0.26 ± 0.05 V from that of the stack with no layer, for an unknown cause. So the zero of these shifts is unsure by about that much, and those from the blank were mostly more negative than the measured ones.", "threshold_shift_of_all_cells_V": {"mean": 0.143, "standard_error": 0.076, "cells": 128, "mean_from_the_stack_with_no_layer": 0.407}, "r2SCAN": {"vacuum_step_hafnia_less_silica_eV": -1.8, "slab_gap_eV": 3.631, "highest_filled_state_shares": {"O": 0.93, "Si": 0.01, "Hf": 0.0, "Be": 0.04, "In": 0.02}, "lowest_empty_state_shares": {"O": 0.42, "Si": 0.01, "Hf": 0.51, "Be": 0.01, "In": 0.05}, "threshold_shift_V": 0.417, "largest_force_left_eV_per_angstrom": 0.111, "dopants": {"Be": {"effective_coordination_number": 2.98, "oxygen_bond_angstrom": 1.56, "share_of_its_oxygens_on_Si": 0.31, "share_of_its_oxygens_on_Hf": 0.62}, "In": {"effective_coordination_number": 3.58, "oxygen_bond_angstrom": 2.06, "share_of_its_oxygens_on_Si": 0.75, "share_of_its_oxygens_on_Hf": 0.25}}, "Si_O_Si_bridges": 40, "oxygens_on_one_Si": 16, "O_O_bonds": 0}, "structure_from_the_learned_potentials": {"cell_angstrom": [10.5, 10.5, 28.0], "elements": "O O O O O O O O Si O Si O O O Si O Si O O Si O Si O O Si Si Si O O O Si O O O Si O Si O O O Si O O O O O O O O Si Si Si Si O Si O O O O Si O O Si O Si O Si O O O Si Si Hf O O Hf Hf O O O O Hf O O O O O Hf O Hf O O O O Hf O O Hf O Hf O Hf O O O O O O Hf O O O O Hf Hf Hf O Hf O O Hf O O O Hf O Hf O O O Hf Hf O O Hf O Hf O O O Hf O Hf O Be O O Be O Be O In Be Be O In O O O Be O", "tags": "00101010110110110010100000011110010101010110100010100010111100111010101121212222121221211112112121121212221122221211212211212212212211211112121111111111111111111", "positions_angstrom": [[5.346, 7.885, 5.541], [6.791, 5.822, 5.942], [8.613, 0.039, 10.044], [0.037, 2.566, 6.757], [1.952, 8.404, 11.573], [3.437, 4.273, 8.176], [10.349, 3.691, 11.942], [1.665, 0.792, 5.789], [3.503, 8.891, 11.299], [6.093, 0.841, 10.143], [1.586, 2.216, 6.551], [7.299, 4.598, 10.006], [0.036, 0.719, 11.742], [2.336, 8.826, 7.288], [7.144, 10.33, 9.391], [4.17, 2.394, 9.856], [7.77, 0.373, 6.39], [4.191, 5.452, 5.918], [5.578, 5.653, 13.223], [1.474, 7.513, 7.764], [7.906, 0.12, 16.849], [8.383, 5.905, 6.211], [7.542, 0.557, 7.986], [5.347, 9.317, 7.738], [9.937, 8.491, 6.001], [5.214, 8.133, 8.852], [2.143, 9.734, 5.926], [8.275, 2.102, 11.716], [5.486, 4.497, 15.565], [4.124, 8.033, 10.021], [8.973, 0.55, 11.51], [5.153, 6.782, 7.937], [8.458, 3.424, 8.077], [9.794, 5.648, 17.132], [2.932, 2.97, 8.991], [4.13, 8.478, 12.742], [5.375, 6.476, 6.34], [8.007, 4.612, 12.978], [8.534, 5.994, 7.836], [3.623, 10.429, 10.932], [9.028, 3.075, 6.579], [10.05, 0.016, 14.909], [9.974, 4.912, 9.661], [8.937, 9.77, 6.091], [1.18, 5.83, 11.38], [9.098, 7.178, 5.465], [3.725, 9.862, 5.486], [1.899, 6.135, 6.984], [7.673, 2.825, 16.981], [8.52, 4.809, 8.947], [2.839, 3.102, 15.053], [2.922, 4.879, 6.745], [5.168, 9.394, 6.109], [10.449, 7.977, 7.456], [8.899, 8.243, 12.357], [0.84, 8.941, 5.222], [6.629, 8.758, 9.567], [1.73, 3.513, 10.012], [1.249, 8.206, 15.314], [8.95, 3.336, 12.663], [6.382, 10.398, 5.676], [2.355, 1.893, 7.938], [0.951, 7.358, 10.861], [9.75, 8.106, 13.732], [4.636, 5.418, 14.546], [8.192, 1.866, 5.882], [10.234, 8.884, 15.053], [2.261, 3.598, 5.954], [1.467, 7.295, 9.334], [8.988, 4.465, 5.727], [0.605, 4.451, 10.721], [7.18, 6.014, 13.368], [4.173, 2.316, 22.352], [9.483, 7.607, 18.793], [2.884, 4.069, 22.722], [3.231, 8.499, 14.474], [1.508, 4.068, 21.253], [0.386, 9.318, 20.956], [8.165, 5.811, 20.762], [8.16, 9.313, 20.761], [6.554, 1.323, 15.032], [4.17, 9.316, 22.353], [4.333, 4.232, 18.546], [5.639, 5.817, 20.955], [5.324, 7.566, 22.774], [7.04, 0.536, 19.091], [2.912, 9.316, 20.77], [6.028, 3.971, 17.358], [7.385, 6.627, 14.834], [0.507, 4.02, 17.486], [7.702, 7.154, 12.317], [8.13, 7.564, 22.714], [4.22, 0.113, 18.153], [4.14, 6.853, 15.132], [1.507, 7.569, 21.254], [6.48, 8.569, 16.98], [2.879, 0.566, 22.724], [2.995, 9.215, 18.724], [1.811, 5.774, 17.148], [4.176, 5.816, 22.35], [9.68, 0.302, 18.791], [6.759, 4.067, 21.248], [2.504, 2.976, 16.722], [0.07, 7.568, 22.778], [5.326, 4.066, 22.775], [2.882, 7.569, 22.726], [5.109, 2.144, 17.386], [10.071, 2.262, 16.996], [9.418, 9.316, 22.345], [2.916, 5.82, 20.769], [0.388, 2.318, 20.956], [5.634, 9.318, 20.958], [7.061, 4.125, 19.146], [9.42, 2.317, 22.346], [5.83, 0.249, 16.736], [8.592, 1.537, 15.599], [5.322, 0.567, 22.777], [3.371, 2.285, 18.485], [8.129, 0.569, 22.71], [0.069, 0.567, 22.774], [0.477, 7.408, 17.385], [1.301, 9.38, 17.651], [8.131, 4.069, 22.723], [4.402, 9.904, 15.443], [6.752, 0.568, 21.245], [8.162, 2.325, 20.762], [8.201, 9.299, 18.484], [0.391, 5.819, 20.961], [0.073, 4.065, 22.776], [1.864, 0.767, 19.088], [1.505, 0.568, 21.252], [9.42, 5.815, 22.348], [2.427, 10.387, 14.01], [1.815, 3.958, 19.075], [6.754, 7.568, 21.244], [4.269, 7.515, 18.36], [3.092, 5.815, 18.676], [8.372, 9.802, 12.407], [1.755, 7.425, 19.144], [2.914, 2.314, 20.771], [8.389, 5.793, 18.682], [5.636, 2.318, 20.957], [8.608, 2.122, 18.679], [9.594, 3.946, 18.949], [0.637, 0.111, 18.351], [6.964, 7.648, 19.213], [9.262, 2.53, 14.018], [4.528, 0.949, 10.35], [9.934, 7.882, 11.137], [5.89, 7.512, 18.065], [3.268, 4.53, 14.418], [0.824, 1.087, 13.52], [6.975, 7.168, 16.153], [3.608, 0.528, 14.681], [1.431, 2.751, 14.422], [6.312, 2.971, 10.816], [5.604, 2.592, 12.632], [4.023, 1.996, 14.719], [6.768, 6.081, 17.357], [5.568, 2.098, 14.016], [9.459, 8.448, 16.417]]}, "structure_after_r2SCAN": {"cell_angstrom": [10.5, 10.5, 28.0], "elements": "O O O O O O O O Si O Si O O O Si O Si O O Si O Si O O Si Si Si O O O Si O O O Si O Si O O O Si O O O O O O O O Si Si Si Si O Si O O O O Si O O Si O Si O Si O O O Si Si Hf O O Hf Hf O O O O Hf O O O O O Hf O Hf O O O O Hf O O Hf O Hf O Hf O O O O O O Hf O O O O Hf Hf Hf O Hf O O Hf O O O Hf O Hf O O O Hf Hf O O Hf O Hf O O O Hf O Hf O Be O O Be O Be O In Be Be O In O O O Be O", "tags": "00101010110110110010100000011110010101010110100010100010111100111010101121212222121221211112112121121212221122221211212211212212212211211112121111111111111111111", "positions_angstrom": [[5.346, 7.885, 5.541], [6.791, 5.822, 5.942], [8.657, -0.082, 10.073], [0.037, 2.566, 6.757], [2.103, 8.363, 11.651], [3.437, 4.273, 8.176], [10.639, 3.575, 11.921], [1.665, 0.792, 5.789], [3.657, 8.815, 11.349], [6.155, 0.852, 10.156], [1.586, 2.216, 6.551], [7.302, 4.591, 10.003], [0.288, 0.502, 11.655], [2.336, 8.826, 7.288], [7.181, 10.313, 9.4], [4.115, 2.34, 9.892], [7.77, 0.373, 6.39], [4.191, 5.452, 5.918], [5.967, 5.4, 13.239], [1.474, 7.513, 7.764], [8.565, -0.242, 16.739], [8.383, 5.905, 6.211], [7.542, 0.557, 7.986], [5.347, 9.317, 7.738], [9.937, 8.491, 6.001], [5.214, 8.133, 8.852], [2.143, 9.734, 5.926], [8.573, 1.944, 11.72], [5.996, 4.247, 15.635], [4.105, 8.035, 9.98], [9.202, 0.383, 11.501], [5.153, 6.782, 7.937], [8.458, 3.424, 8.077], [10.562, 5.272, 17.034], [2.932, 2.97, 8.991], [4.424, 8.163, 12.633], [5.375, 6.476, 6.34], [8.341, 4.403, 12.896], [8.534, 5.994, 7.836], [3.788, 10.39, 11.141], [9.028, 3.075, 6.579], [10.672, -0.301, 14.812], [9.948, 4.917, 9.722], [8.937, 9.77, 6.091], [1.28, 5.817, 11.36], [9.098, 7.178, 5.465], [3.725, 9.862, 5.486], [1.899, 6.135, 6.984], [8.408, 2.458, 16.925], [8.52, 4.809, 8.947], [3.413, 2.682, 14.995], [2.922, 4.879, 6.745], [5.168, 9.394, 6.109], [10.449, 7.977, 7.456], [9.136, 8.127, 12.411], [0.84, 8.941, 5.222], [6.62, 8.755, 9.579], [1.724, 3.542, 9.921], [1.73, 7.802, 15.161], [9.298, 3.13, 12.658], [6.382, 10.398, 5.676], [2.355, 1.893, 7.938], [1.103, 7.354, 10.871], [10.032, 7.88, 13.747], [5.101, 5.095, 14.59], [8.192, 1.866, 5.882], [10.752, 8.567, 15.01], [2.261, 3.598, 5.954], [1.542, 7.322, 9.332], [8.988, 4.465, 5.727], [0.666, 4.466, 10.687], [7.556, 5.789, 13.326], [5.105, 1.915, 22.29], [10.346, 7.206, 18.74], [3.816, 3.668, 22.66], [3.716, 8.163, 14.436], [2.439, 3.667, 21.19], [1.317, 8.918, 20.894], [9.097, 5.41, 20.7], [9.091, 8.912, 20.699], [7.191, 1.009, 14.937], [5.101, 8.915, 22.291], [5.145, 3.831, 18.527], [6.57, 5.416, 20.892], [6.255, 7.165, 22.711], [7.989, 0.171, 19.079], [3.843, 8.916, 20.708], [6.787, 3.592, 17.302], [7.89, 6.307, 14.788], [1.276, 3.642, 17.417], [7.964, 7.014, 12.322], [9.061, 7.164, 22.652], [5.143, -0.383, 18.106], [4.57, 6.524, 15.156], [2.438, 7.168, 21.192], [7.173, 8.164, 16.907], [3.81, 0.166, 22.662], [3.864, 8.793, 18.651], [2.58, 5.395, 17.107], [5.107, 5.415, 22.288], [10.552, -0.105, 18.608], [7.69, 3.667, 21.185], [3.161, 2.575, 16.67], [1.002, 7.168, 22.715], [6.257, 3.666, 22.713], [3.813, 7.168, 22.664], [5.834, 1.75, 17.311], [10.798, 1.915, 16.898], [10.35, 8.915, 22.283], [3.847, 5.419, 20.707], [1.319, 1.918, 20.894], [6.566, 8.918, 20.895], [7.902, 3.717, 19.075], [10.352, 1.917, 22.284], [6.511, -0.175, 16.564], [9.27, 1.202, 15.518], [6.253, 0.167, 22.715], [4.144, 1.942, 18.427], [9.06, 0.168, 22.648], [1.0, 0.166, 22.712], [1.256, 7.036, 17.309], [2.198, 8.963, 17.502], [9.063, 3.669, 22.661], [5.007, 9.517, 15.332], [7.683, 0.167, 21.183], [9.094, 1.924, 20.7], [9.049, 8.941, 18.362], [1.322, 5.418, 20.899], [1.004, 3.665, 22.714], [2.735, 0.336, 19.003], [2.436, 0.167, 21.19], [10.351, 5.414, 22.286], [2.953, 10.064, 14.027], [2.657, 3.559, 19.01], [7.686, 7.167, 21.182], [5.116, 7.08, 18.352], [3.899, 5.42, 18.607], [8.632, 9.69, 12.498], [2.603, 7.042, 19.073], [3.845, 1.913, 20.708], [9.206, 5.411, 18.606], [6.567, 1.918, 20.894], [9.414, 1.743, 18.596], [10.434, 3.574, 18.897], [1.52, -0.307, 18.223], [7.844, 7.269, 19.136], [9.718, 2.35, 13.988], [4.58, 0.955, 10.41], [10.102, 7.896, 11.127], [6.703, 7.132, 18.056], [3.792, 4.143, 14.419], [1.407, 0.7, 13.29], [7.628, 6.802, 16.141], [4.187, 0.154, 14.646], [2.023, 2.296, 14.337], [6.562, 2.903, 10.881], [5.971, 2.423, 12.695], [4.626, 1.602, 14.723], [7.557, 5.68, 17.322], [6.129, 1.778, 14.009], [10.133, 8.166, 16.47]]}, "run_times": ["melt and quench of 2 cells with the learned potential PET-MAD, 64 runs (161 atoms): 4,097 to 6,039 s each on 4 vCPUs (AMD EPYC).", "r²SCAN relaxation, 128 runs (161 atoms): 120 to 942 s each on 16 vCPUs (AMD EPYC, Intel Xeon).", "HSE06 single point, 4 runs (161 atoms): 430 to 622 s each on 16 vCPUs (AMD EPYC)."]}